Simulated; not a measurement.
{"formula": "MnGa2WO8", "space_group": "Cmmm", "property": "band gap and magnetic moments under pressure", "method": {"name": "r²SCAN+U (U = 1.7 eV on Mn and 3 eV on W), from cells of slightly less and more volume with the shape and atoms relaxed, at 0 K", "program": "dft", "known_error": "In our tests of r²SCAN on nine mostly stiff crystals without moments, the gap's dE/d ln V was on average 1.0 eV from the measured one and its dE/dP 7 meV per GPa, though a soft crystal's error per GPa can be many times that, and those tests say nothing of a magnet's slopes."}, "notes": ["The slopes leave out spin–orbit coupling, which can change them.", "The remaining notes are on the crystal's structure and ground state.", "In our tests on oxides, the gap in r²SCAN with a U missed measured ones by 0.5 eV on average, and was about as often too wide as too narrow.", "r²SCAN+U can choose the wrong magnetic order, or give one to a crystal that really has none."], "values": {"gap_slope_with_pressure_meV_per_GPa": 9.0, "gap_slope_with_log_volume_eV": -1.76, "least_direct_gap_slope_with_log_volume_eV": -1.76, "log_moment_slope_with_log_volume": 0.43, "hydrostatic_bulk_modulus_GPa": 194}, "structure": {"cell": {"a": 6.316, "b": 6.622, "c": 5.853}, "sites": [["Mn", "2a", 0, 0, 0], ["Ga", "4l", 0, 0.5, 0.242], ["W", "2d", 0, 0, 0.5], ["O", "4g", 0.297, 0, 0], ["O", "4h", 0.3037, 0, 0.5], ["O", "8n", 0, 0.1884, 0.2526]], "relaxed_in": "r²SCAN+U (U = 1.7 eV on Mn and 3 eV on W)", "starting_structure": "a calculated one from the Alexandria database"}, "ground_state": {"method": "r²SCAN+U", "program": "dft", "energy_above_hull_meV_per_atom": 41, "band_gap_eV": 1.42, "band_gap_with_spin_orbit_eV": 1.42, "magnetic_order": "antiferromagnetic"}, "notes_on_the_results": {"notes": ["With 2% less and more volume (steps of 0.02 in ln V), and the shape and atoms relaxed, in the same magnetic order, the pressure changes by +4.17 and −3.60 GPa, which is a bulk modulus of 194 GPa. Each 1% of volume changes a by 0.26%, b by 0.59% and c by 0.15%.", "The r²SCAN+U gap changes by +34 meV when squeezed and by −36 meV when stretched, so dE/d ln V is −1.76 eV and dE/dP is 9.0 meV per GPa.", "The gap stays direct, so the least direct gap has nearly the same slope.", "The integral of the spin density's size, which is 0.29 μB per atom, changes by −0.84% when squeezed and by +0.87% when stretched, so d ln m/d ln V is 0.43."]}, "run_times": {"this_property": ["r²SCAN+U relaxation in a fixed cell, 7 runs (24 atoms, 144 k-points, spin-polarised): from 34 s (2 steps) to 61 s (5 steps) on 16 vCPUs (AMD EPYC), summing to 5.0 min.", "r²SCAN+U single point with band energies, 3 runs (24 atoms, 144 k-points, bands at 39 k-points, spin-polarised): 19 to 23 s each on 16 vCPUs (AMD EPYC), summing to 63 s.", "Together these used 96 vCPU-minutes."]}}